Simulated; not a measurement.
{"formula": "EuNiGeSi", "space_group": "Cmcm", "property": "band gap", "method": {"name": "HSE06, without phonons or spin–orbit coupling", "program": "dft", "known_error": "In our tests HSE06 closed several narrow gaps, of up to 0.3 eV, and an optical one of 0.75 eV. A zero can also be false where the real crystal has a lower symmetry."}, "notes": ["The remaining notes are on the crystal's structure and ground state.", "r²SCAN puts Eu's filled 4f levels too high, which narrows the gap of a compound of divalent Eu or closes it, and its volume can be 5% too small. It also binds trivalent Eu too weakly, by about 0.6 eV for each Eu atom beyond its usual error, in our test against measurement.", "r²SCAN can choose the wrong magnetic order in a metal."], "values": {"band_gap_eV": 0.0}, "structure": {"cell": {"a": 4.164, "b": 16.785, "c": 4.074}, "sites": [["Eu", "4c", 0, 0.1096, 0.25], ["Ni", "4c", 0, 0.3154, 0.25], ["Ge", "4c", 0, 0.4559, 0.25], ["Si", "4c", 0, 0.7501, 0.25]], "relaxed_in": "r²SCAN", "starting_structure": "a guess, made by putting other elements into another crystal's structure, and relaxing or resizing it with learned potentials"}, "ground_state": {"method": "r²SCAN", "program": "dft", "energy_above_hull_meV_per_atom": 0, "band_gap_eV": 0.0, "magnetic_order": "antiferromagnetic"}, "run_times": {"this_property": ["HSE06 single point with band energies, 2 runs (16 atoms, 60 k-points, bands at 14 k-points, spin-polarised): 2.5 to 6.4 min each on 32 vCPUs (Intel Xeon).", "PBEsol+U single point, 2 runs (16 atoms, 12 k-points, spin-polarised): 11 to 12 s each on 4 vCPUs (Intel Xeon).", "PBEsol+U search for the lowest filling of the orbitals (16 atoms, 12 k-points, spin-polarised, light settings): 80 s on 4 vCPUs (Intel Xeon).", "Together these used 4.9 vCPU-hours."]}}